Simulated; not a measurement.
{"formula": "NaCrTiO4", "space_group": "Imma", "property": "band gap", "method": {"name": "HSE06, without phonons or spin–orbit coupling", "program": "dft", "known_error": "In our tests on 44 magnetic insulators of 3d metals, HSE06 missed the measured gap, mostly an edge of absorption, by 0.7 eV on average, and was usually too wide."}, "notes": ["Whether the gap is direct is judged in the zone of the magnetic cell, which is twice as large as the crystal's primitive cell and folds its bands.", "Excitations within a partly filled d shell can absorb light far below this gap.", "The remaining notes are on the crystal's structure and ground state.", "r²SCAN+U can choose the wrong magnetic order, or give one to a crystal that really has none."], "structure": {"cell": {"a": 6.062, "b": 6.145, "c": 8.52}, "sites": [["Na", "4e", 0, 0.25, 0.6255], ["Cr", "4a", 0, 0, 0], ["Ti", "4c", 0.25, 0.25, 0.25], ["O", "8h", 0, 0.0409, 0.2365], ["O", "8i", 0.2127, 0.25, 0.0217]], "relaxed_in": "r²SCAN+U (U = 1 eV on Cr and 1.4 eV on Ti)", "starting_structure": "a calculated one from the Alexandria database"}, "values": {"band_gap_eV": 3.41, "gap_type": "indirect", "least_direct_gap_eV": 3.48, "sizes_of_the_largest_moments_within_atomic_spheres_μB": {"Cr": 2.5}}, "ground_state": {"method": "r²SCAN+U", "program": "dft", "energy_above_hull_meV_per_atom": 47, "band_gap_eV": 2.13, "magnetic_order": "antiferromagnetic"}, "run_times": {"this_property": ["HSE06 single point with band energies (28 atoms, 24 k-points, bands at 4 k-points, spin-polarised): 36 s on 16 vCPUs (AMD EPYC)."]}}